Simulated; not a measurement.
{"formula": "Ba2CaCuSb2F14", "space_group": "C2/c", "property": "band gap", "method": {"name": "HSE06, without phonons or spin–orbit coupling, but for the values that name the coupling", "program": "dft", "known_error": "In our tests on 44 magnetic insulators of 3d metals, HSE06 missed the measured gap, mostly an edge of absorption, by 0.7 eV on average, and was usually too wide."}, "notes": ["Excitations within a partly filled d shell can absorb light far below this gap.", "That is with the moments along c, and is only an estimate, since a magnet's band edges may be other states in the two methods.", "Coordinates of k are in the reciprocal axes of the conventional cell.", "The remaining notes are on the crystal's structure and ground state.", "r²SCAN can choose the wrong magnetic order, or give one to a crystal that really has none."], "caution": "The crystal's structure or ground state is in some doubt; see the notes after the results.", "structure": {"cell": {"a": 14.301, "b": 5.304, "c": 16.402, "beta": 93.95}, "sites": [["Ba", "8f", 0.1699, 0.4184, 0.1214], ["Ca", "4e", 0, 0.9442, 0.25], ["Cu", "4a", 0, 0, 0], ["Sb", "8f", 0.1249, 0.4517, 0.3754], ["F", "8f", 0.0063, 0.3976, 0.6666], ["F", "8f", 0.0236, 0.0967, 0.1133], ["F", "8f", 0.0697, 0.2938, 0.5192], ["F", "8f", 0.1188, 0.2336, 0.2618], ["F", "8f", 0.1562, 0.2396, 0.954], ["F", "8f", 0.1552, 0.2786, 0.7938], ["F", "8f", 0.2268, 0.0828, 0.6267]], "relaxed_in": "r²SCAN", "starting_structure": "a calculated one from the Materials Project"}, "values": {"band_gap_eV": 4.18, "gap_type": "direct", "valence_top_at": "zone-boundary point k = (0.5, 0.5, 0)", "conduction_bottom_at": "zone-boundary point k = (0.5, 0.5, 0)", "least_direct_gap_eV": 4.18, "band_gap_with_spin_orbit_eV": 4.18, "sizes_of_the_largest_moments_within_atomic_spheres_μB": {"Cu": 0.81}}, "ground_state": {"method": "r²SCAN", "program": "dft", "energy_above_hull_meV_per_atom": 68, "band_gap_eV": 2.09, "band_gap_with_spin_orbit_eV": 2.09, "magnetic_order": "ferromagnetic", "kind_of_order_is_decided_in_this_method": false}, "notes_on_the_results": {"notes": ["Both edges belong to the minority spin.", "The valence bands are as high at the zone-boundary point k = (0.5, 0.5, −0.5), to within 0.01 eV.", "Spin–orbit coupling doesn't change the gap in r²SCAN on this structure, and so is taken not to change HSE06's.", "The remaining notes are on the crystal's structure and ground state.", "The crystal's relaxation moved far from the starting structure.", "The magnetic order is undecided, since the lowest states are too close to rank with confidence."]}, "run_times": {"this_property": ["HSE06 single point with band energies (40 atoms, 12 k-points, bands at 4 k-points, spin-polarised): 2.5 min on 32 vCPUs (Intel Xeon)."]}}